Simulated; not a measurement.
{"formula": "Ti5Cu", "space_group": "Cmmm", "property": "magnetic ground state among collinear orders", "method": {"name": "r²SCAN", "program": "dft", "known_error": "On metals with no moment on V to Ni or in an f shell in our tests, it told rightly whether a magnet has a net moment or is an antiferromagnet in 4 of 7, gave moments to 7 of 18 that have no magnetic order, and made weak magnets' moments several times too large. Its competing phases and elements may have used any of our builds. Put on one zero, their energies agreed within 0.13 meV per atom in nine of ten, but about one magnetic run in fifty ended in another state."}, "notes": ["The moments are spins alone, and a site's is that within a sphere whose radius is about 0.4 of its atom's shortest bond.", "A label such as Ti1 counts that element's sites, in the structure's order.", "r²SCAN can give a metal moments that are too large, or that the real one lacks, and can choose the wrong order."], "caution": "Some of these results are doubtful; see the notes after them.", "values": {"magnetic_order": "antiferromagnetic", "kind_of_order_is_decided_in_this_method": true, "net_moment_μB_per_formula_unit": 0.0, "site_moments_μB": {"Ti1": [1.16, -1.16], "Ti2": [0.22, -0.22]}, "list_of_orders": [{"order": "the ground state's order (spins opposed in none of the Ti1–Ti1 pairs at 4.10 Å, all at 4.15 Å and all at 6.13 Å)", "energy_meV_per_magnetic_atom": -31}, {"order": "spins opposed in all of the Ti1–Ti1 pairs at 4.10 Å, none at 4.15 Å and half at 6.13 Å", "energy_meV_per_magnetic_atom": -25}, {"order": "spins opposed in none of the Ti1–Ti1 pairs at 4.10 Å, all at 4.15 Å and none at 6.13 Å", "energy_meV_per_magnetic_atom": -17.0}, {"order": "parallel spins", "energy_meV_per_magnetic_atom": 0}]}, "structure": {"cell": {"a": 4.082, "b": 11.583, "c": 4.148}, "sites": [["Ti", "2a", 0, 0, 0], ["Ti", "4i", 0, 0.3302, 0], ["Ti", "4j", 0, 0.1646, 0.5], ["Cu", "2c", 0.5, 0, 0.5]], "relaxed_in": "r²SCAN", "starting_structure": "a calculated one from the Alexandria database"}, "ground_state": {"method": "r²SCAN", "program": "dft", "energy_above_hull_meV_per_atom": 82}, "notes_on_the_results": {"notes": ["By their coarse meshes of k-points, the list's energies can be several meV off.", "Spins are parallel out to 4.08 Å, and opposed in all of the Ti1–Ti1 pairs at 4.15 Å and in all at 5.82 Å. That leaves out the Ti atoms with smaller moments.", "This is the lowest state found from seven collinear starts. The list's distances and energies, per magnetic atom, are from rougher runs with fewer k-points, on the structure relaxed from parallel spins. With the two compared states relaxed and with the full k-points, this state lies 31 meV per magnetic atom below parallel spins. The list leaves out further states, from +6.2 up. The atoms that count as magnetic here are 1/5 of the Ti."]}}